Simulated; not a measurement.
{"series": "Responses to fields and strains: Fluorite oxides with 1 Mg on cation sites and 2 Ta on cation sites, in a cell of 32 formula units, stress-free", "what_changes": "the host", "about": "These values are gathered from the members' own records, and the series may have further members that aren't given here. A pair of members is compared in the methods that have both. The methods disagree on it if two put it in opposite orders, each by more than any stated margin, and it's otherwise too close to tell if one is within that margin. Signs are counted likewise. A percentage is null where the mean size is within the margin. Agreement between methods doesn't show that they're right.", "quantities": [{"quantity": "the polar phase's mean static permittivity", "methods_and_checks": ["DFT, for one domain at 0 K, from structures that the learned potential PET-MAD proposed. Each functional has its own relaxations. Against measurements, the static permittivity of stress-free cells in r²SCAN+rVV10 had errors of −31 to +145% (8 values) in HfO2 and its alloys and −11 to +27% (6 values) in ZrO2 and its alloys."], "members": [{"member": "Hf0.5Zr0.5O2", "r²SCAN+rVV10": 23.3, "r²SCAN": 24.2, "PBEsol": 24.7, "LDA": 23.1, "HSE06": 23.2}, {"member": "HfO2", "r²SCAN+rVV10": 21.4, "r²SCAN": 22.2, "PBEsol": 22.8, "LDA": 21.5, "HSE06": 21.4}, {"member": "ZrO2", "r²SCAN+rVV10": 25.3, "r²SCAN": 26.2, "PBEsol": 26.6, "LDA": 24.8, "HSE06": 25.1}], "agreement": {"margin": 0.2, "all methods": {"on_each_member's_sign": {"agree": 3, "disagree": 0}, "on_each_pair's_order": {"agree": 3, "disagree": 0}}, "r²SCAN against r²SCAN+rVV10": {"on_each_member's_sign": {"agree": 3, "disagree": 0}, "on_each_pair's_order": {"agree": 3, "disagree": 0}, "mean_difference": 0.867, "mean_absolute_difference_as_percent_of_the_mean_size": 3.7, "mean_absolute_difference_in_changes_between_members_as_percent_of_their_mean_size": 2.6}, "PBEsol against r²SCAN+rVV10": {"on_each_member's_sign": {"agree": 3, "disagree": 0}, "on_each_pair's_order": {"agree": 3, "disagree": 0}, "mean_difference": 1.37, "mean_absolute_difference_as_percent_of_the_mean_size": 5.9, "mean_absolute_difference_in_changes_between_members_as_percent_of_their_mean_size": 2.6}, "LDA against r²SCAN+rVV10": {"on_each_member's_sign": {"agree": 3, "disagree": 0}, "on_each_pair's_order": {"agree": 3, "disagree": 0}, "mean_difference": -0.2, "mean_absolute_difference_as_percent_of_the_mean_size": 1.1, "mean_absolute_difference_in_changes_between_members_as_percent_of_their_mean_size": 15.4}, "HSE06 against r²SCAN+rVV10": {"on_each_member's_sign": {"agree": 3, "disagree": 0}, "on_each_pair's_order": {"agree": 3, "disagree": 0}, "mean_difference": -0.1, "mean_absolute_difference_as_percent_of_the_mean_size": 0.4, "mean_absolute_difference_in_changes_between_members_as_percent_of_their_mean_size": 5.1}}}, {"quantity": "the polar phase's e33, in C/m²", "methods_and_checks": ["DFT, for one domain at 0 K, from structures that the learned potential PET-MAD proposed. Each functional has its own relaxations. Signs are for an axis along the polarisation, as counted from the fluorite structure. This quantity wasn't checked against measurements in HfO2 or ZrO2."], "members": [{"member": "Hf0.5Zr0.5O2", "r²SCAN+rVV10": -1.53, "r²SCAN": -1.41, "PBEsol": -1.44, "LDA": -1.61, "HSE06": -1.39}, {"member": "HfO2", "r²SCAN+rVV10": -1.41, "r²SCAN": -1.31, "PBEsol": -1.34, "LDA": -1.47, "HSE06": -1.33}, {"member": "ZrO2", "r²SCAN+rVV10": -1.68, "r²SCAN": -1.53, "PBEsol": -1.57, "LDA": -1.78, "HSE06": -1.46}], "agreement": {"margin": 0.015, "all methods": {"on_each_member's_sign": {"agree": 3, "disagree": 0}, "on_each_pair's_order": {"agree": 3, "disagree": 0}}, "r²SCAN against r²SCAN+rVV10": {"on_each_member's_sign": {"agree": 3, "disagree": 0}, "on_each_pair's_order": {"agree": 3, "disagree": 0}, "mean_difference": 0.123, "mean_absolute_difference_as_percent_of_the_mean_size": 8.0, "mean_absolute_difference_in_changes_between_members_as_percent_of_their_mean_size": 18.5}, "PBEsol against r²SCAN+rVV10": {"on_each_member's_sign": {"agree": 3, "disagree": 0}, "on_each_pair's_order": {"agree": 3, "disagree": 0}, "mean_difference": 0.09, "mean_absolute_difference_as_percent_of_the_mean_size": 5.8, "mean_absolute_difference_in_changes_between_members_as_percent_of_their_mean_size": 14.8}, "LDA against r²SCAN+rVV10": {"on_each_member's_sign": {"agree": 3, "disagree": 0}, "on_each_pair's_order": {"agree": 3, "disagree": 0}, "mean_difference": -0.08, "mean_absolute_difference_as_percent_of_the_mean_size": 5.2, "mean_absolute_difference_in_changes_between_members_as_percent_of_their_mean_size": 14.8}, "HSE06 against r²SCAN+rVV10": {"on_each_member's_sign": {"agree": 3, "disagree": 0}, "on_each_pair's_order": {"agree": 3, "disagree": 0}, "mean_difference": 0.147, "mean_absolute_difference_as_percent_of_the_mean_size": 9.5, "mean_absolute_difference_in_changes_between_members_as_percent_of_their_mean_size": 51.9}}}, {"quantity": "the polar phase's d33 with its plane clamped, in pm/V", "methods_and_checks": ["DFT, for one domain at 0 K, from structures that the learned potential PET-MAD proposed. Each functional has its own relaxations. Signs are for an axis along the polarisation, as counted from the fluorite structure. This quantity wasn't checked against measurements in HfO2 or ZrO2."], "members": [{"member": "Hf0.5Zr0.5O2", "r²SCAN+rVV10": -3.97, "r²SCAN": -3.62, "PBEsol": -3.89, "LDA": -4.21, "HSE06": -3.48}, {"member": "HfO2", "r²SCAN+rVV10": -3.51, "r²SCAN": -3.24, "PBEsol": -3.51, "LDA": -3.71, "HSE06": -3.27}, {"member": "ZrO2", "r²SCAN+rVV10": -4.54, "r²SCAN": -4.09, "PBEsol": -4.36, "LDA": -4.82, "HSE06": -3.74}], "agreement": {"margin": 0.05, "all methods": {"on_each_member's_sign": {"agree": 3, "disagree": 0}, "on_each_pair's_order": {"agree": 3, "disagree": 0}}, "r²SCAN against r²SCAN+rVV10": {"on_each_member's_sign": {"agree": 3, "disagree": 0}, "on_each_pair's_order": {"agree": 3, "disagree": 0}, "mean_difference": 0.357, "mean_absolute_difference_as_percent_of_the_mean_size": 8.9, "mean_absolute_difference_in_changes_between_members_as_percent_of_their_mean_size": 17.5}, "PBEsol against r²SCAN+rVV10": {"on_each_member's_sign": {"agree": 3, "disagree": 0}, "on_each_pair's_order": {"agree": 3, "disagree": 0}, "mean_difference": 0.0867, "mean_absolute_difference_as_percent_of_the_mean_size": 2.2, "mean_absolute_difference_in_changes_between_members_as_percent_of_their_mean_size": 17.5}, "LDA against r²SCAN+rVV10": {"on_each_member's_sign": {"agree": 3, "disagree": 0}, "on_each_pair's_order": {"agree": 3, "disagree": 0}, "mean_difference": -0.24, "mean_absolute_difference_as_percent_of_the_mean_size": 6.0, "mean_absolute_difference_in_changes_between_members_as_percent_of_their_mean_size": 7.8}, "HSE06 against r²SCAN+rVV10": {"on_each_member's_sign": {"agree": 3, "disagree": 0}, "on_each_pair's_order": {"agree": 3, "disagree": 0}, "mean_difference": 0.51, "mean_absolute_difference_as_percent_of_the_mean_size": 12.7, "mean_absolute_difference_in_changes_between_members_as_percent_of_their_mean_size": 54.4}}}, {"quantity": "the tetragonal phase's mean static permittivity", "methods_and_checks": ["DFT, for one domain at 0 K, from structures that the learned potential PET-MAD proposed. Each functional has its own relaxations. Against measurements, the static permittivity of stress-free cells in r²SCAN+rVV10 had errors of −31 to +145% (8 values) in HfO2 and its alloys and −11 to +27% (6 values) in ZrO2 and its alloys."], "members": [{"member": "Hf0.5Zr0.5O2", "note": "In r²SCAN+rVV10, PBEsol and HSE06 the tetragonal cell has distorted with the cell's own period, and only 55 to 66% of the Hf and Zr that could have eight bonds keep them. That can halve its permittivity. The other methods are in a less distorted form. The tetragonal phase's atoms moved further after its cell was relaxed, which leaves a stress of 0.9 GPa in r²SCAN+rVV10.", "r²SCAN+rVV10": 45.6, "r²SCAN": 73.9, "PBEsol": 40.0, "LDA": 56.4, "HSE06": 39.3}, {"member": "HfO2", "note": "In r²SCAN+rVV10 and PBEsol the tetragonal cell has distorted with the cell's own period, and only 66 to 76% of the Hf and Zr that could have eight bonds keep them. That can halve its permittivity. The other methods are in a less distorted form. In r²SCAN+rVV10 the tetragonal cell would deform if it were wholly free, so its permittivity is only that of a held cell. The other methods weren't tested for that.", "LDA": 81.9}, {"member": "ZrO2", "r²SCAN+rVV10": 62.3, "r²SCAN": 77.7, "PBEsol": 66.0, "LDA": 48.2, "HSE06": 67.4}]}, {"quantity": "the monoclinic phase's mean static permittivity", "methods_and_checks": ["DFT, for one domain at 0 K, from structures that the learned potential PET-MAD proposed. Each functional has its own relaxations. Against measurements, the static permittivity of stress-free cells in r²SCAN+rVV10 had errors of −31 to +145% (8 values) in HfO2 and its alloys and −11 to +27% (6 values) in ZrO2 and its alloys."], "members": [{"member": "Hf0.5Zr0.5O2", "r²SCAN+rVV10": 19.0, "r²SCAN": 19.3, "PBEsol": 19.9, "LDA": 18.9, "HSE06": 18.6}, {"member": "HfO2", "r²SCAN+rVV10": 17.8, "r²SCAN": 18.2, "PBEsol": 18.8, "LDA": 17.9, "HSE06": 17.5}, {"member": "ZrO2", "r²SCAN+rVV10": 20.2, "r²SCAN": 20.5, "PBEsol": 21.0, "LDA": 19.8, "HSE06": 19.7}], "agreement": {"margin": 0.2, "all methods": {"on_each_member's_sign": {"agree": 3, "disagree": 0}, "on_each_pair's_order": {"agree": 3, "disagree": 0}}, "r²SCAN against r²SCAN+rVV10": {"on_each_member's_sign": {"agree": 3, "disagree": 0}, "on_each_pair's_order": {"agree": 3, "disagree": 0}, "mean_difference": 0.333, "mean_absolute_difference_as_percent_of_the_mean_size": 1.8, "mean_absolute_difference_in_changes_between_members_as_percent_of_their_mean_size": 4.2}, "PBEsol against r²SCAN+rVV10": {"on_each_member's_sign": {"agree": 3, "disagree": 0}, "on_each_pair's_order": {"agree": 3, "disagree": 0}, "mean_difference": 0.9, "mean_absolute_difference_as_percent_of_the_mean_size": 4.7, "mean_absolute_difference_in_changes_between_members_as_percent_of_their_mean_size": 8.3}, "LDA against r²SCAN+rVV10": {"on_each_member's_sign": {"agree": 3, "disagree": 0}, "on_each_pair's_order": {"agree": 3, "disagree": 0}, "mean_difference": -0.133, "mean_absolute_difference_as_percent_of_the_mean_size": 1.1, "mean_absolute_difference_in_changes_between_members_as_percent_of_their_mean_size": 20.8}, "HSE06 against r²SCAN+rVV10": {"on_each_member's_sign": {"agree": 3, "disagree": 0}, "on_each_pair's_order": {"agree": 3, "disagree": 0}, "mean_difference": -0.4, "mean_absolute_difference_as_percent_of_the_mean_size": 2.1, "mean_absolute_difference_in_changes_between_members_as_percent_of_their_mean_size": 8.3}}}]}